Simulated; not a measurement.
{"formula": "Rb2AgF3", "space_group": "C2/c", "property": "relaxed structure and formation energy", "method": {"name": "r²SCAN", "program": "dft", "known_error": "On oxides and halides in our tests, it missed measured formation enthalpies by 0.07 eV per atom and volumes by 1% on average. Its competing phases and elements may have used any of our builds. Put on one zero, their energies agreed within 0.13 meV per atom in nine of ten, but about one magnetic run in fifty ended in another state."}, "notes": ["The hull is built from a list of measured and predicted phases of these elements, in the same method. Most of those were relaxed by a learned potential and then loosely by DFT, which in a few left the potential's cell as it was.", "In our tests the cohesive energies of 22 transition metals missed by 0.4 eV per atom on average, and a compound carries its elements' errors in proportion.", "A label such as F1 counts that element's sites, in the structure's order.", "The formation energy is relative to bcc Rb, fcc Ag and F₂ molecules.", "r²SCAN puts Cu's and Ag's filled d levels too high, so such a compound's gap is typically 1 to 2 eV too narrow, and can close."], "values": {"formation_energy_eV_per_atom": -2.259, "energy_above_hull_meV_per_atom": 51, "cohesive_energy_eV_per_atom": 3.43, "band_gap_eV": 2.89, "gap_is_direct": true, "least_direct_gap_eV": 2.89, "density_g_per_cm3": 4.29, "volume_Å3_per_atom": 21.64, "magnetic_order": "none", "dimensions_of_bonding": 3, "is_polar": false, "nearest_neighbours_Å": {"Ag–F": 2.13, "Rb–F": 2.74}, "neighbours": {"Rb": "6 F at 2.74 to 2.92 Å [distorted RbF₆ trigonal prism]", "Ag": "3 F (2 at 2.13 and 1 at 2.38 Å, the nearest two 159° apart) [AgF₃, flat, with angles of 100 and 159°]", "F1": "1 Ag at 2.38 Å and 4 Rb (2 at 2.76 and 2 at 2.83 Å)", "F2": "1 Ag at 2.13 Å and 4 Rb at 2.74 to 2.92 Å"}, "shortest_distances_of_other_pairs_Å": {"Ag–Ag": 3.4, "Rb–Ag": 3.44, "Rb–Rb": 3.93}, "lowest_mixture_of_other_formulas": [{"formula": "RbF", "space_group": "Fm-3m", "share_of_atoms": 0.556, "formation_energy_eV_per_atom": -2.87, "structure_is_from": "the Materials Project"}, {"formula": "RbAgF3", "space_group": "I4/mcm", "share_of_atoms": 0.278, "formation_energy_eV_per_atom": -2.067, "structure_is_from": "the Materials Project"}, {"formula": "Ag2F", "space_group": "P-3m1", "share_of_atoms": 0.167, "formation_energy_eV_per_atom": -0.847, "structure_is_from": "the Materials Project"}], "energy_above_that_mixture_meV_per_atom": 51}, "structure": {"cell": {"a": 12.243, "b": 6.816, "c": 6.674, "beta": 111.15}, "sites": [["Rb", "8f", 0.1565, 0.1528, 0.1778], ["Ag", "4e", 0, 0.5478, 0.25], ["F", "4e", 0, 0.8973, 0.25], ["F", "8f", 0.1751, 0.4912, 0.4569]], "relaxed_in": "r²SCAN", "before_relaxation": {"source": "a calculated one from the Alexandria database", "space_group": "C2/c", "cell": {"a": 12.525, "b": 6.967, "c": 6.903, "beta": 112.71}, "sites": [["Rb", "8f", 0.1564, 0.1499, 0.178], ["Ag", "4e", 0, 0.5507, 0.25], ["F", "4e", 0, 0.9025, 0.25], ["F", "8f", 0.1771, 0.4944, 0.4507]]}}, "notes_on_the_results": {"notes": ["DFT reaches this structure both by itself and after a learned potential has taken the relaxation's first steps. No distortion of lower symmetry was looked for, except any that an order of spins or orbitals brings, so the crystal may be unstable against one.", "Another structure of this formula, one built by analogy in space group Cc, lies 14 meV per atom below the crystal. That structure has a formation energy of −2.274 eV per atom and 20.1 Å³ per atom, and is listed with 12 atoms in its primitive cell. On its own mesh of k-points, that structure's gap is 2.7 eV in r²SCAN.", "No moments survive from a start with parallel spins.", "The band gap is direct, at Γ. The valence bands are as high at the zone-boundary point k = (0.5, 0.5, 0), to within 0.01 eV. Here k is in the reciprocal axes of the conventional cell."]}, "run_times": {"relaxation_and_ground_state": ["The learned potential PET-MAD, first guess at the structure, which DFT may not use (12 atoms): 13 s on 4 vCPUs (Intel Xeon).", "r²SCAN single point, 3 runs (12 atoms): from 13 s (36 k-points, spin-polarised) to 28 s (162 k-points) on 4 vCPUs (Intel Xeon), summing to 58 s.", "r²SCAN relaxation, 2 runs (12 atoms): 11 s (24 k-points, 5 steps) and 20 s (36 k-points, 7 steps) on 4 vCPUs (Intel Xeon).", "r²SCAN relaxation (12 atoms, 48 k-points, 2 steps): 10 s on 16 vCPUs (Intel Xeon).", "r²SCAN single point with band energies (12 atoms, 48 k-points, bands at 69 k-points): 9 s on 16 vCPUs (Intel Xeon).", "r²SCAN single point with band energies (12 atoms, 48 k-points, bands at 21 k-points): 13 s on 4 vCPUs (Intel Xeon).", "Together these used 13 vCPU-minutes."]}}